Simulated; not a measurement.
{"formula": "Be4Te3Se", "space_group": "P-4m2", "property": "self-trapping of a carrier as a small polaron", "of": {"carrier": "hole"}, "method": {"name": "r²SCAN supercell at one k-point, searched from several distortions in PBEsol, with the carrier's self-interaction avoided by taking its energy from an orbital of the distorted, neutral cell and its forces from a run with a twentieth of it", "program": "VASP 6.6.1, with our DFT code for the permittivities", "known_error": "In 34 cases in oxides and halides, of which only three were free holes, it agreed with measurement on whether a carrier traps itself."}, "notes": ["A starting distortion around a single atom was calculated for Te and Se, and for no other element.", "Only a few of the crystal's bonds and sites were distorted, so a trap elsewhere isn't ruled out.", "The values leave out spin–orbit coupling.", "The remaining notes are on the crystal's structure and ground state.", "The gap in r²SCAN is typically 20 to 30% too narrow, by our tests.", "With spin–orbit coupling a gap in r²SCAN is usually too narrow, so it needn't be nearer the real one than the gap without."], "values": {"trapping_energy_eV": 0.0}, "structure": {"cell": {"a": 3.92, "c": 11.049}, "sites": [["Be", "2g", 0, 0.5, 0.13], ["Be", "2g", 0, 0.5, 0.6103], ["Te", "1a", 0, 0, 0], ["Te", "2f", 0.5, 0.5, 0.2595], ["Se", "1d", 0, 0, 0.5]], "relaxed_in": "r²SCAN", "starting_structure": "a calculated one, made by putting other elements into a structure from the Materials Project or the Crystallography Open Database and relaxing it with the learned potential PET-OMat"}, "ground_state": {"method": "r²SCAN", "program": "our DFT code", "energy_above_hull_meV_per_atom": 28, "magnetic_order": "none"}, "notes_on_the_results": {"notes": ["The supercell has 64 atoms, and its images lie 11.1 Å apart. In that cell, at one mean-value k-point, away from Γ, VASP relaxed five starting distortions with PBEsol, in which none bound the hole, and then the likeliest of them with r²SCAN. In r²SCAN, at that k-point, the undistorted cell's highest filled orbital is 77% on Te, 15% on Be and 8% on Se, counting only what lies within spheres about the atoms.", "No self-trapped hole was found. From the likeliest starting structure it spread too far to count as localised in both functionals, even when the forces that it exerts on the atoms were artificially increased. So the trapping energy is given as 0. A large polaron, wider than the cell, isn't ruled out."]}, "run_times": {"this_property": ["Our DFT code, r²SCAN single point (8 atoms, 50 k-points): 6 s on 4 vCPUs (AMD EPYC).", "Our DFT code, r²SCAN DFPT Γ-point phonons, permittivity and Born charges with their ground state (8 atoms, 100 k-points, further k-points of its own for the field's response): 30 s on 16 vCPUs (AMD EPYC)."]}}